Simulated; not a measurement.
{"formula": "Ca3Ga2N4", "space_group": "C2/m", "property": "effective masses", "method": {"name": "r²SCAN without spin–orbit coupling or phonons, as the bare bands' conductivity masses, averaged over each edge's carriers at 300 K", "program": "The DFT code and BoltzTraP2 26.3.1", "known_error": "In our tests against HSE06 with spin–orbit coupling, r²SCAN's mean masses were 8% off for the electrons of 12 semiconductors and 13% off for the holes of nine, which were mostly too light."}, "notes": ["A carrier's mass is the harmonic mean over directions.", "The distance to the next band is the least at one k-point, among the states within 0.1 eV of the edge.", "The remaining notes are on the crystal's structure and ground state.", "The gap in r²SCAN is typically 20 to 30% too narrow, by our tests."], "caution": "The crystal's structure or ground state is in some doubt; see the notes after the results.", "values": {"electron_mass_mₑ": 0.32, "electron_masses_by_direction_mₑ": {"at 13° from [101]": 0.21, "across that direction": 0.43}, "electron_density_of_states_mass_mₑ": 0.32, "effective_density_of_conduction_states_at_300_K_per_cm3": 4.6e+18, "conduction_bottom_at": "Γ", "distance_to_the_next_conduction_band_eV": 1.88, "hole_mass_mₑ": 1.0, "hole_masses_by_direction_mₑ": {"along b": 0.43, "at 3° from a": 1.7, "at 3° from the normal to the ab plane": 23}, "hole_density_of_states_mass_mₑ": 2.7, "effective_density_of_valence_states_at_300_K_per_cm3": 1.1e+20, "valence_top_at": "Γ", "distance_to_the_next_valence_band_eV": 0.33}, "structure": {"cell": {"a": 11.468, "b": 3.413, "c": 8.665, "beta": 130.07}, "sites": [["Ca", "2a", 0, 0, 0], ["Ca", "4i", 0.1781, 0, 0.7915], ["Ga", "4i", 0.3649, 0, 0.6429], ["N", "4i", 0.2401, 0, 0.3488], ["N", "4i", 0.4246, 0, 0.1304]], "relaxed_in": "r²SCAN", "starting_structure": "a calculated one from the Alexandria database"}, "ground_state": {"method": "r²SCAN", "program": "dft", "energy_above_hull_meV_per_atom": 15, "magnetic_order": "none"}, "notes_on_the_results": {"notes": ["The remaining notes are on the crystal's structure and ground state.", "The crystal lies 15 meV per atom above another structure of this formula, a measured one (COD 4323350) in space group C2/c."]}, "run_times": {"this_property": ["r²SCAN single point with band energies, 2 runs (9 atoms, 81 k-points): 6 s (bands at 1 k-point) and 13 s (bands at 112 k-points) on 4 vCPUs (AMD EPYC).", "r²SCAN single point with band energies, 4 runs (9 atoms, 81 k-points): from 7 s (bands at 256 k-points) to 9 s (bands at 320 k-points) on 16 vCPUs (AMD EPYC), summing to 32 s.", "BoltzTraP2, band interpolation and Boltzmann transport (9 atoms, 4 bands, 578 irreducible k-points): 7 s on 4 vCPUs (Intel Xeon).", "Together these used 10 vCPU-minutes."]}}